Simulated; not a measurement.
{"material": "amorphous Si₅₄Al₄₆ oxide", "family": "silicate glasses and oxynitrides", "design": {"base": "Si", "second": "Al", "second_percent": 46, "third": null, "third_percent": 0, "fourth": null, "fourth_percent": 0, "nitrogen": 0}, "nominal_atomic_percent": {"Al": 16.61, "O": 63.9, "Si": 19.49}, "method": "One cell of this glass, which learned potentials quenched from the melt and DFT then relaxed. One cell's values scatter about the glass's. Springs kept the hot anions from pairing. So fast a quench leaves more disorder than a real glass has, and the composition may really crystallise or unmix. VASP then calculated the cells in r²SCAN+rVV10 at one k-point, without spin. A learned potential proposes how the ions follow a strain or a field, and directions in which it slides are pinned. That can leave one cell's modulus a fifth too high. The moduli are Voigt's averages, an upper bound. Neighbours are counted within 1.32 times the cation's usual distance to its three nearest anions, and their means are over the cations. The mean bond length averages each kind of bond's median. The formation energy is from the elements' crystals and molecules, with no correction. The electrons' responses are plain r²SCAN's. The spectrum is of independent electrons on a finer mesh, with the empty bands raised by HSE06's shift. Tauc's line is fitted where α is 30,000 to 200,000 per cm, and no gap is given where it ends well below the cells' lowest transitions. The index is at 633 nm, from ε∞ in a finite field, with that spectrum's dispersion.", "check_against_measurements": {"summary": "Against measurements on dense films and bulk glasses of oxides and oxynitrides, this method's mean error, and its root-mean-square error in a change, were: density 1% low and 5% (45 cases); Young's modulus 18% low and 21% (29 cases); index 1% high and 3% (34 cases); dielectric constant κ 3% low and 37% (76 cases); Tauc gap 13% low and 23% (31 cases, and 1 with no value). Over amorphous materials of all sorts, they were 1% high and 2% for 50 bond lengths, and 1% high and 13% for 53 coordination numbers. No formation energy or thermal conductivity was compared.", "properties": {"density": {"bar": "met", "least_change_taken_as_resolved": "12%"}, "Young's modulus": {"bar": "missed, with an error in a change of 21% (23% among films), against a bar of 11% and 64% for predicting no change", "least_change_taken_as_resolved": "26%"}, "refractive index": {"bar": "missed, with an error in a change of 4.1% among films, against a bar of 3.5% and 19% for predicting no change", "least_change_taken_as_resolved": "7%"}, "dielectric constant κ": {"bar": "missed, with an error in a change of 37% (45% among films), against a bar of 15% and 90% for predicting no change", "least_change_taken_as_resolved": "57%"}, "Tauc gap": {"bar": "missed, with an error in a change of 23%, against a bar of 9% and 39% for predicting no change", "least_change_taken_as_resolved": "26%"}, "mean bond length": {"bar": "missed, with an error in a change of 2.7% among films, against a bar of 2% and 22% for predicting no change", "least_change_taken_as_resolved": "4%"}, "mean coordination number": {"bar": "missed, with an error in a change of 13% (15% among films), against a bar of 10% and 69% for predicting no change", "least_change_taken_as_resolved": "17%"}}}, "atoms_in_the_cell": {"Al": 16, "O": 62, "Si": 19}, "density_g_per_cm3": 2.634, "youngs_modulus_gpa": 88.693, "mean_coordination": 4.171, "mean_bond_length_angstrom": 1.701, "formation_energy_ev_per_atom": -3.025, "bulk_modulus_gpa": 70.126, "shear_modulus_gpa": 34.398, "failures": [], "structure_from_the_learned_potential": {"cubic_cell_side_angstrom": 10.76, "positions_angstrom": {"Al": [[4.73, 5.042, 4.763], [7.175, 9.012, 8.5], [3.531, 1.284, 2.785], [5.148, 8.6, 0.036], [1.161, 7.764, 3.933], [10.553, 3.621, 7.56], [8.564, 4.672, 10.035], [10.0, 8.764, 1.951], [6.508, 7.739, 5.139], [7.568, 10.714, 5.902], [5.976, 9.795, 3.25], [9.646, 0.093, 8.277], [8.843, 0.77, 2.985], [1.763, 0.577, 6.887], [2.257, 7.761, 0.971], [9.868, 6.675, 8.405]], "O": [[8.843, 6.134, 0.189], [3.77, 7.93, 7.432], [8.194, 10.092, 7.443], [10.178, 7.408, 3.113], [2.669, 10.743, 5.46], [3.014, 2.515, 3.872], [1.877, 2.275, 6.407], [8.461, 7.759, 9.042], [6.943, 4.532, 9.622], [4.132, 7.601, 1.118], [8.381, 0.806, 0.908], [4.577, 3.65, 10.048], [9.058, 2.475, 2.91], [8.956, 3.357, 0.47], [0.82, 9.391, 4.241], [7.532, 10.388, 2.644], [1.662, 6.158, 1.05], [0.547, 2.331, 8.517], [6.442, 7.443, 10.58], [0.083, 1.633, 0.241], [9.552, 4.844, 8.595], [9.726, 2.713, 6.278], [2.856, 3.829, 1.307], [2.612, 1.954, 10.229], [5.252, 6.504, 5.698], [0.405, 7.343, 9.292], [0.284, 4.121, 2.068], [10.036, 7.026, 6.737], [8.895, 0.544, 4.847], [2.65, 10.4, 8.077], [10.723, 9.956, 9.31], [8.911, 1.461, 9.158], [10.219, 10.468, 2.505], [4.366, 1.919, 5.921], [1.47, 6.712, 5.195], [10.015, 5.394, 4.765], [6.764, 9.492, 4.936], [2.579, 7.818, 2.861], [4.886, 10.201, 6.698], [7.357, 9.965, 10.002], [3.397, 4.396, 5.659], [0.968, 4.048, 10.346], [4.986, 5.724, 8.315], [5.71, 3.291, 7.676], [7.806, 6.946, 4.319], [0.786, 4.839, 6.885], [0.442, 1.291, 4.315], [10.712, 0.347, 6.781], [0.556, 8.603, 0.852], [5.818, 9.751, 1.265], [6.436, 7.886, 7.221], [2.156, 0.251, 2.505], [4.421, 1.792, 1.376], [5.274, 8.168, 3.52], [4.748, 0.232, 3.885], [8.466, 8.662, 1.011], [5.98, 3.843, 5.05], [6.803, 1.466, 6.083], [2.453, 8.683, 10.203], [8.671, 5.099, 2.617], [4.385, 5.761, 3.217], [5.041, 9.322, 9.157]], "Si": [[0.246, 5.996, 5.945], [3.7, 2.807, 0.355], [4.217, 0.286, 5.482], [7.429, 10.152, 0.86], [3.956, 9.486, 7.928], [1.463, 4.609, 1.035], [5.05, 6.947, 7.286], [1.105, 2.459, 9.997], [5.549, 4.296, 8.931], [2.952, 2.897, 5.416], [8.028, 7.451, 10.613], [0.836, 8.744, 9.91], [9.263, 1.746, 10.677], [10.156, 1.376, 5.555], [5.869, 2.728, 6.184], [4.151, 7.251, 2.748], [9.474, 3.785, 2.127], [0.888, 10.752, 3.425], [9.098, 6.208, 3.741]]}}, "structure_relaxed_by_dft": {"cubic_cell_side_angstrom": 10.726, "positions_angstrom": {"Al": [[4.715, 5.022, 4.736], [7.138, 8.994, 8.469], [3.542, 1.283, 2.774], [5.132, 8.56, 0.037], [1.156, 7.744, 3.924], [10.518, 3.604, 7.543], [8.553, 4.659, 10.012], [9.97, 8.75, 1.954], [6.485, 7.713, 5.133], [7.554, 10.669, 5.871], [5.947, 9.755, 3.244], [9.607, 0.109, 8.246], [8.802, 0.776, 2.965], [1.747, 0.583, 6.88], [2.252, 7.735, 0.963], [9.819, 6.66, 8.372]], "O": [[8.854, 6.122, 0.188], [3.74, 7.9, 7.401], [8.163, 10.071, 7.42], [10.149, 7.389, 3.108], [2.645, 10.706, 5.448], [3.01, 2.511, 3.854], [1.856, 2.271, 6.381], [8.417, 7.733, 9.007], [6.933, 4.514, 9.612], [4.113, 7.567, 1.108], [8.336, 0.816, 0.915], [4.552, 3.635, 10.0], [9.01, 2.478, 2.925], [8.938, 3.35, 0.482], [0.809, 9.373, 4.204], [7.502, 10.349, 2.642], [1.656, 6.133, 1.044], [0.55, 2.301, 8.488], [6.423, 7.399, 10.586], [0.08, 1.606, 0.25], [9.525, 4.827, 8.564], [9.68, 2.709, 6.261], [2.851, 3.8, 1.311], [2.614, 1.923, 10.207], [5.23, 6.477, 5.673], [0.399, 7.327, 9.246], [0.285, 4.097, 2.08], [9.994, 6.996, 6.702], [8.873, 0.535, 4.816], [2.637, 10.374, 8.064], [10.678, 9.94, 9.281], [8.872, 1.481, 9.124], [10.187, 10.46, 2.473], [4.346, 1.918, 5.913], [1.483, 6.707, 5.194], [10.008, 5.362, 4.735], [6.74, 9.455, 4.917], [2.567, 7.795, 2.851], [4.868, 10.167, 6.682], [7.328, 9.936, 9.973], [3.388, 4.392, 5.649], [0.962, 4.014, 10.319], [4.982, 5.714, 8.302], [5.72, 3.289, 7.645], [7.782, 6.919, 4.317], [0.796, 4.81, 6.866], [0.447, 1.31, 4.287], [10.669, 0.347, 6.749], [0.552, 8.571, 0.847], [5.78, 9.716, 1.269], [6.411, 7.866, 7.187], [2.163, 0.261, 2.472], [4.451, 1.79, 1.377], [5.25, 8.133, 3.515], [4.729, 0.233, 3.876], [8.443, 8.64, 1.014], [5.964, 3.823, 5.007], [6.779, 1.446, 6.046], [2.448, 8.664, 10.163], [8.631, 5.098, 2.598], [4.366, 5.722, 3.187], [5.04, 9.266, 9.121]], "Si": [[0.26, 5.97, 5.926], [3.705, 2.788, 0.356], [4.195, 0.286, 5.469], [7.392, 10.12, 0.864], [3.937, 9.452, 7.907], [1.459, 4.584, 1.04], [5.026, 6.922, 7.257], [1.107, 2.425, 9.972], [5.544, 4.286, 8.906], [2.937, 2.897, 5.398], [8.008, 7.426, 10.588], [0.828, 8.725, 9.874], [9.227, 1.744, 10.648], [10.123, 1.381, 5.524], [5.858, 2.718, 6.155], [4.134, 7.217, 2.735], [9.436, 3.777, 2.131], [0.889, 0.013, 3.392], [9.073, 6.19, 3.732]]}}, "run_times": ["melt and quench on the learned potential PET-MAD-S 1.6, 3 runs (97 atoms): 6,291 to 6,544 s each on 4 vCPUs (AMD EPYC).", "r²SCAN+rVV10 relaxation in VASP, 6 runs (97 atoms): 187 to 283 s each on 16 vCPUs (AMD EPYC, Intel Xeon).", "r²SCAN response to a field in VASP, 4 runs (97 atoms): 554 to 899 s each on 16 vCPUs (AMD EPYC, Intel Xeon).", "r²SCAN+rVV10 force constants in VASP, 4 runs (97 atoms): 357 to 645 s each on 16 vCPUs (AMD EPYC, Intel Xeon).", "r²SCAN+rVV10 elastic constants in VASP, 6 runs (97 atoms): 476 to 868 s each on 16 vCPUs (AMD EPYC, Intel Xeon).", "HSE06 levels in VASP, 4 runs (97 atoms): 97 to 128 s each on 16 vCPUs (AMD EPYC).", "r²SCAN optical spectrum in VASP, 4 runs (97 atoms): 297 to 627 s each on 16 vCPUs (AMD EPYC, Intel Xeon).", "melt and quench on the learned potential PET-MAD-S 1.6 (with VASP's single points, to correct its pressure), 3 runs (97 atoms): 6,417 to 6,493 s each on 4 vCPUs (AMD EPYC).", "r²SCAN response to a field in VASP (again, by damped steps, as the Born charges had missed their sum rule), 2 runs (97 atoms): 1,303 to 1,658 s each on 16 vCPUs (AMD EPYC)."]}